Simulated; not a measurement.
{"title": "A matched pair for the selective deposition of Si₃N₄: Si₂Cl₆, with BuSH as the inhibitor, on W(110) and on Si₃N₄", "precursor": "Si₂Cl₆ [hexachlorodisilane]", "inhibitor": "BuSH [butanethiol]", "co-reactant": "NH₃ [ammonia]", "series": ["Selective deposition: each precursor, after BuSH [butanethiol], on two surfaces. The first is bare W(110), and the second is amorphous Si₃N₄ with 4.3 NH₂ and 4.3 NH per nm²"], "method": "Plane-wave PAW DFT, on periodic slabs. Learned potentials quenched any glass and proposed the poses and paths, and r²SCAN+rVV10 refined the lowest, so it gives the structures, bond lengths and charges. The other functionals' energies are single points on those structures, with hybrids only where the slab has a gap. A lower pose or path may exist, and only a few sorts of first reaction were searched. On a layer those were up to three sorts at what is left of the surface, and one attack on the inhibitor.", "known_errors": "Such calculations failed our test of whether they predict a measured selectivity. A kinetic rule, which we fixed beforehand, turned their energies into a call of growth on one surface, on the other, or with no selectivity. It was right for 22 of 50 published cases (44%), where always saying “no selectivity” is right for 25. Of the 25 selective cases it got 6 and had 3 backwards, and it called 9 of the other 25 selective. Where all the functionals agreed it was right for 19 of 38. On 24 further cases it got 11, as does that same guess. This tests the slabs, the energies and that rule together, and says nothing of any one energy's accuracy. The simpler comparisons of rates that are given here weren't tested themselves, and neither they nor the methods' agreement should be read as a forecast of whether or where a film grows. Each surface is one small, ideal patch, which is taken to stay as it is. A rate is that of the most reactive site that was found, however scarce, so a face with few such sites can seem as reactive as one with many. Steps, grain boundaries, dirt, later reactions, the precursor's decomposition in the gas and the growth of nuclei are left out, so a ratio of first steps' rates isn't a film's selectivity. This method's transition states missed our check against measurements: r²SCAN+rVV10 put 18 of 19, mostly of small molecules on silicon and metals, lower against the gas than experiments do, and was off by 0.38 eV on average (76% of their mean size, or 3.7 decades in a rate at 250 °C), and rev-vdW-DF2 by 0.30 eV (59%). A second check judged r²SCAN+rVV10's mean errors by pass marks that we fixed beforehand. Its measurements are mostly of small molecules, and its desorptions mostly of weakly bound ones, near 200 K. The 55 free-energy barriers to desorption from metals were 22% off, mostly too high, which passes, but is no better than guessing one value for all (rev-vdW-DF2 was 30% off, mostly too low, and misses). Without Au and Ag r²SCAN+rVV10's error is 32%, which would miss. The 31 on bare oxides and graphite were 18% off, which passes (rev-vdW-DF2 was 29% off, and misses). The 20 prefactors of desorption were 1.5 decades off, mostly too high, which only just passes, but is no better than guessing one value for all. The 16 free-energy barriers to a first reaction on metals were 26% off, mostly too low, which misses (rev-vdW-DF2 was 26% off, mostly too low, and misses). The 14 free-energy barriers to a layer's decomposition on metals were 51% off, mostly too high, which misses, and is no better than guessing one value for all (rev-vdW-DF2 was 50% off, and misses). The worst was four times too high, in a perfect layer that left its fragments no free site, and 3 more layers gave no value. The 10 chances that a precursor reacts at a collision were 4.2 decades off, too high in 8, which misses, and is no better than guessing one value for all (rev-vdW-DF2 was 4.0 decades off, too high in 8, and misses). About half of those references are our estimates from the dose that saturates a face, whereas the calculation is for its best site. The 12 chances that H₂ or CH₄ reacts at a collision with a metal were 1.6 decades off, too high in 12, which passes (rev-vdW-DF2 was 1.0 decades off, too high in 10, and passes). The 43 full layers' densities were 27% off, which misses. On metals the outcome was right for 42 of 43 molecules that react on heating, and 18 of 27 that leave whole, which misses. Another 5 of its slowest cases hadn't ended. No rate was checked for a precursor of Mo, Ru or Hf, on a native oxide, or for any precursor on a layer. The Si₃N₄ slab isn't in its lowest form. The values here count from the slab as it was prepared, unless they say otherwise.", "definitions": "Energies are electronic ones, in eV, with no zero-point term. A binding energy, a top and a reaction energy count from the surface and the molecule apart, and are negative where they lie lower. A reaction's top is its highest saddle, or what stands in for one, and its products may lie higher still. Its barrier is that top above the whole molecule's bound state, as it's given. No barrier was searched between that state and the gas or a path's start, so the desorption barrier is taken as the binding's size. A reaction's values are those of the site where its path was followed, and its product may lie lower at another. A table of the fastest reaction's rates takes each method's own fastest at each temperature. But on a layer each reaction's way in from the gas was followed too, and gives the top where it's the harder step. A layer's loss counts from the intact layer, with any co-reactant apart. It's that of one of the better-held molecules, so a weaker one may go sooner, and the last ones later. A method that has no value for it is given r²SCAN+rVV10's in the fates. Those and the uptakes are a freshly dosed layer's, before any co-reactant. A star marks what is bound to the surface, and ·H a molecule or ligand that has taken up a hydrogen.", "rates": {"about": "Rates are by transition-state theory, from each named method's energies on r²SCAN+rVV10's structures, with a value for each temperature. The spread is the range of the methods' logarithms. rev-vdW-DF2 and optB88-vdW are close kin, so their agreement shows little. Gases are ideal, with their translation, rigid rotation, symmetry number and spin. Calculated vibrations are r²SCAN+rVV10's harmonic ones, of the whole molecule and of the surface's light atoms that it engages. A small imaginary one counts as real, and any under 50 cm⁻¹ is raised to that. Vibrations from the clean face are r²SCAN+rVV10's harmonic ones for the same sort of state without the inhibitor, so they leave out any entropy that crowding takes. Estimated vibrations come from a rule of ours, which turns a gas's rigid motions into soft vibrations and is fitted to calculated ones, so their prefactors are only typical ones. On 919 calculated states, most of them outside that fit, it misses the free energy's thermal part by 12% on average (about 13-fold in a rate at 280 °C), and by far more with bulky ligands, so it's shifted to match a like calculated state where there is one. Every site is taken to cover 0.2 nm², to match the calculated one, to ignore its neighbours and to trap each molecule that strikes it while it's empty. Desorption follows from that by detailed balance. “At once” marks a constant over kT/h, about 10¹³ s⁻¹, where this theory fails and no spread is given. A reaction's rate is how fast an unreacted site is converted for good, if that were its only reaction. A product can fall back until its by-product leaves, or until a further step uses it up, which is assumed to take a second. Only the time that a site spends unreacted is counted, so a rate can exceed that step's. A reaction with no barrier, whose product lies below the bound molecule, is taken straight from the gas, with no wait as that molecule, so its rate is an upper limit. A layer's group that leaves as a molecule counts as lost only once it's in the gas. An H atom that splits off an arriving molecule on a metal is assumed not to return. The rate includes the wait for a molecule, so it can't exceed the collisions, and methods that all reach that limit may still differ on the barrier. Tunnelling, other conformers and a weakly bound molecule's free gliding are left out, so the spread isn't the whole error. These are single steps on an ideal face, and not rates of growth.", "celsius": [250, 400, 550], "pressures_Pa": {"precursor": 10, "inhibitor": 100, "co-reactant": 100}}, "surfaces": {"W(110)": {"is": "bare W(110)", "work_function_eV": {"r²SCAN+rVV10": 4.99}}, "Si₃N₄": {"is": "amorphous Si₃N₄ with 4.3 NH₂ and 4.3 NH per nm²", "note": "This is one patch of 1.2 nm² of one glass, whose sites differ from each other and from other patches'. Its top has tetrahedra that share an edge, which may be unusually reactive.", "slab's_band_edges_from_the_vacuum_eV": {"r²SCAN+rVV10": {"highest_filled": -4.53, "lowest_empty": -0.76}, "HSE06-D3(BJ)": {"highest_filled": -5.15, "lowest_empty": -0.75}}}}, "precursor_on_the_clean_surfaces": {"W(110)": {"cell": "1.13 nm², 64 atoms before the gas, 3×3 k-points and 510 eV", "doubts": ["Some of these results are doubtful; see the notes after them."], "whole_molecule": {"held_by": "4 bonds between its Cl and the face's W", "shortest_distances_Å": {"its Cl to the face's W": 2.79}, "bader_charge_of_the_bound_molecule_e": -0.29, "binding_energy_eV": {"r²SCAN+rVV10": -0.87, "rev-vdW-DF2": -0.66, "optB88-vdW": -0.69, "spread": "0.21 eV (24%)"}, "vibrations": "calculated", "desorption": {"log10_prefactor_per_second_at_400_C": 16.8, "log10_rate_constant_per_second": {"r²SCAN+rVV10": [9.7, 11.3, 12.3], "rev-vdW-DF2": [11.7, 12.9, "at once"], "optB88-vdW": [11.4, 12.7, "at once"], "spread": [2.0, 1.6, null]}}}, "fastest_reaction_by_r²SCAN+rVV10_at_400_C": {"equation": "Si₂Cl₆ → Si₂Cl₃* + Cl* + Cl* + Cl*, in which further bonds part too", "doubts": ["Some of these results are doubtful; see the notes after them."], "sort": "scission of its Si–Cl bond", "lengths_at_its_top_Å": {"Si–Cl, parting": 2.07}, "reaction_energy_eV": {"r²SCAN+rVV10": -6.22, "rev-vdW-DF2": -5.58, "optB88-vdW": -5.4, "spread": "0.82 eV (13%)"}, "vibrations": "calculated", "log10_prefactor_per_second_at_400_C": 12.3, "notes_on_the_results": {"doubts": ["Bonds other than its own changed too, and the energies include that.", "Its reaction energy is that of a lower form of the product, to which no way was calculated."]}}, "other_reactions": [{"equation": "Si₂Cl₆ → SiCl₃* + SiCl₃*", "r²SCAN+rVV10": {"reaction_energy_eV": -4.35}, "notes_on_the_results": {"doubts": ["No path was found."]}}, {"equation": "Si₂Cl₆ → Si₂Cl₅* + Cl*", "r²SCAN+rVV10": {"reaction_energy_eV": -3.98}}], "notes_on_the_results": {"doubts": ["The search for poses also met a reacted state (Si₂Cl₆ → SiCl* + Cl* + SiCl₂* + Cl* + Cl*) at about -7.5 eV in r²SCAN+rVV10, below the bound molecule and every product on the surface that is given. No path to it is given, so the molecule may be held more firmly than these values and rates suggest."]}}, "Si₃N₄": {"cell": "1.16 nm², 105 atoms before the gas, 1×1 k-points and 510 eV", "doubts": ["Some of these results are doubtful; see the notes after them."], "whole_molecule": {"held_by": "1 bond between its Si and the face's N and 4 hydrogen bonds between its Cl and the face's H", "shortest_distances_Å": {"its Si to the face's N": 1.72, "its Cl to the face's H": 2.25}, "its_most_stretched_bond": "Si–Cl, by 13%", "bader_charge_of_the_bound_molecule_e": -0.1, "binding_energy_eV": {"r²SCAN+rVV10": -1.27, "rev-vdW-DF2": -1.15, "optB88-vdW": -1.36, "HSE06-D3(BJ)": -1.56, "ωB97M-V": -1.38, "spread": "0.41 eV (32%)"}, "vibrations": "calculated", "desorption": {"log10_prefactor_per_second_at_400_C": 19.0, "log10_rate_constant_per_second": {"r²SCAN+rVV10": [8.1, 10.6, 12.1], "rev-vdW-DF2": [9.2, 11.4, 12.8], "optB88-vdW": [7.2, 9.8, 11.5], "HSE06-D3(BJ)": [5.4, 8.4, 10.3], "ωB97M-V": [7.0, 9.7, 11.4], "spread": [3.8, 3.0, 2.5]}}}, "fastest_reaction_by_r²SCAN+rVV10_at_400_C": {"equation": "N–H* + Si₂Cl₆ → N–Si(SiCl₃)Cl₂* + HCl", "sort": "exchange of its Cl with the face's N–H", "lengths_at_its_top_Å": {"N–H, parting": 1.28, "Si–Cl, parting": 2.27, "Si–N, forming": 1.82}, "desorption_barrier_of_the_by_product_eV": {"r²SCAN+rVV10": 0.9, "rev-vdW-DF2": 0.81, "optB88-vdW": 0.85, "HSE06-D3(BJ)": 0.93, "ωB97M-V": 0.88, "spread": "0.12 eV (13%)"}, "vibrations": "calculated", "log10_prefactor_per_second_at_400_C": 12.6, "notes_on_the_results": {"doubts": ["At its path's end the HCl has given its proton to another atom, so its desorption energy includes its forming again."]}}, "other_reactions": [{"equation": "N–H* + Si₂Cl₆ → N–SiCl₃* + SiHCl₃"}], "notes_on_the_results": {"doubts": ["One of the face's protons moved to, or well towards, another atom under the bound molecule. The binding includes that, and no barrier to it was searched for."]}}}, "inhibitor_on_the_clean_surfaces": {"W(110)": {"cell": "1.13 nm², 64 atoms before the gas, 3×3 k-points and 510 eV", "whole_molecule": {"held_by": "2 bonds between its S and the face's W", "shortest_distances_Å": {"its S to the face's W": 2.42}, "bader_charge_of_the_bound_molecule_e": -0.22, "binding_energy_eV": {"r²SCAN+rVV10": -2.16, "rev-vdW-DF2": -1.87, "optB88-vdW": -1.83, "spread": "0.33 eV (15%)"}, "vibrations": "calculated", "desorption": {"log10_prefactor_per_second_at_400_C": 18.0, "log10_rate_constant_per_second": {"r²SCAN+rVV10": [-1.8, 2.7, 5.5], "rev-vdW-DF2": [1.1, 4.9, 7.3], "optB88-vdW": [1.5, 5.2, 7.5], "spread": [3.3, 2.5, 2.0]}}}, "fastest_reaction_by_r²SCAN+rVV10_at_400_C": {"equation": "BuSH → SBu* + H*, by S–H scission", "doubts": ["Some of these results are doubtful; see the notes after them."], "sort": "scission of its S–H bond", "bader_charge_of_the_gas's_atoms_at_its_end_e": -1.09, "vibrations": "calculated", "notes_on_the_results": {"doubts": ["No barrier was found on the path to its product, so its rate is an upper limit."]}}, "other_reactions": [{"equation": "BuSH → C₄H₉* + S* + H*, in which further bonds part too", "doubts": ["Some of these results are doubtful; see the notes after them."], "notes_on_the_results": {"doubts": ["Bonds other than its own changed too, and the energies include that.", "A path with a saddle 0.62 eV lower was passed over, for its poorer product or its other stages.", "Its reaction energy is that of a lower form of the product, to which no way was calculated."]}}]}, "Si₃N₄": {"cell": "1.16 nm², 105 atoms before the gas, 1×1 k-points and 510 eV", "whole_molecule": {"held_by": "1 hydrogen bond between its H and the face's N and 1 hydrogen bond between its S and the face's H", "shortest_distances_Å": {"its H to the face's N": 2.03, "its S to the face's H": 2.5}, "bader_charge_of_the_bound_molecule_e": -0.04, "binding_energy_eV": {"r²SCAN+rVV10": -0.77, "rev-vdW-DF2": -0.71, "optB88-vdW": -0.87, "HSE06-D3(BJ)": -0.88, "ωB97M-V": -0.77, "spread": "0.17 eV (22%)"}, "vibrations": "calculated", "desorption": {"log10_prefactor_per_second_at_400_C": 17.1, "log10_rate_constant_per_second": {"r²SCAN+rVV10": [10.9, 12.3, 13.2], "rev-vdW-DF2": [11.5, 12.8, "at once"], "optB88-vdW": [9.9, 11.6, 12.6], "HSE06-D3(BJ)": [9.8, 11.5, 12.5], "ωB97M-V": [10.9, 12.3, 13.2], "spread": [1.7, 1.3, null]}}}, "fastest_reaction_by_r²SCAN+rVV10_at_400_C": {"equation": "NH₂* + BuSH → SBu* + NH₃", "sort": "condensation of its S–H with the face's N–H group", "lengths_at_its_top_Å": {"S–H, parting": 2.42, "H–N, forming": 1.02, "Si–S, forming": 2.84}, "reaction_energy_with_the_by_product_in_the_gas_eV": {"r²SCAN+rVV10": -0.19, "rev-vdW-DF2": -0.22, "optB88-vdW": -0.29, "HSE06-D3(BJ)": -0.34, "ωB97M-V": -0.2, "spread": "0.15 eV (79%)"}, "the_same_with_the_product_settled_to_a_lower_form_which_the_rates_do_not_use_eV": {"r²SCAN+rVV10": -0.32, "rev-vdW-DF2": -0.33, "optB88-vdW": -0.42, "HSE06-D3(BJ)": -0.46, "ωB97M-V": -0.36, "spread": "0.14 eV (44%)"}, "desorption_barrier_of_the_by_product_eV": {"r²SCAN+rVV10": 0.54, "rev-vdW-DF2": 0.51, "optB88-vdW": 0.57, "HSE06-D3(BJ)": 0.56, "ωB97M-V": 0.55, "spread": "0.06 eV (11%)"}, "vibrations": "calculated", "log10_prefactor_per_second_at_400_C": 11.5}, "other_reactions": [{"equation": "BuSH → SBu* + H*, by S–H scission, opening one of the face's Si–N bonds", "notes_on_the_results": {"doubts": ["At 400 °C its product mostly falls back."]}}]}}, "inhibitor_layers": {"W(110)": {"form": "a layer of C₄H₉S from BuSH, held by S–W bonds (BuSH → C₄H₉S* + ½ H₂)", "molecules_in_the_cell": 9, "molecules_per_nm2": 6.1, "height_Å": 8.1, "bonds_to_the_face": {"S–W": {"for_each_molecule": 2.9, "mean_Å": 2.48}}, "share_of_the_face_hidden_from_above": 0.99, "widest_opening_from_above_Å": 0.4, "widest_opening_with_one_missing_Å": 3.0, "energy_of_adding_the_first_eV": {"r²SCAN+rVV10": -2.84, "rev-vdW-DF2": -2.58, "optB88-vdW": -2.56, "spread": "0.28 eV (10%)"}, "loss_by_heat": {"equation": "C₄H₉S* → C₄H₉* + S*", "doubts": ["Some of these results are doubtful; see the notes after them."], "vibrations": "calculated and estimated", "notes_on_the_results": {"doubts": ["By r²SCAN+rVV10 at 400 °C its product mostly falls back, so its rate of crossing is an upper limit on its decomposing by this path.", "In C₄H₉S* → C₄H₉* + S* nothing was followed to the gas. Its products were reached by no joined path, and may still lie far above their lowest places. So the molecule may decompose nearly as fast as it crosses that top.", "Its reaction energy is that of a lower form of the product, to which no way was calculated.", "The layer is crowded, in that its weakest molecule gains 0.6 eV less than a lone one in r²SCAN+rVV10. Any one molecule's loss can relieve that, so a fast loss may only thin the layer."]}}, "loss_by_NH₃": {"equation": "C₄H₉S* + NH₃ → BuSH + NH₂*", "doubts": ["Some of these results are doubtful; see the notes after them."], "vibrations": "calculated", "notes_on_the_results": {"doubts": ["This is of NH₃'s binding. The face has rearranged under the bound molecule, in that 1 of its W–S bonds parted. The binding includes that, and no barrier to it was searched for.", "The layer is crowded, in that its weakest molecule gains 0.6 eV less than a lone one in r²SCAN+rVV10. Any one molecule's loss can relieve that, so a fast loss may only thin the layer."]}}}, "Si₃N₄": {"height_Å": 4.0, "bonds_to_the_face": {"S–Si": {"for_each_molecule": 1.0, "mean_Å": 2.16}}, "share_of_the_face_hidden_from_above": 0.75, "widest_opening_with_one_missing_Å": 5.9, "face's_protons_left_in_the_cell": {"N–H": 9}, "energy_of_adding_the_first_eV": {"r²SCAN+rVV10": -0.42, "rev-vdW-DF2": -0.42, "optB88-vdW": -0.54, "HSE06-D3(BJ)": -0.61, "ωB97M-V": -0.45, "spread": "0.19 eV (45%)"}, "notes_on_the_results": {"doubts": ["By r²SCAN+rVV10 this form wouldn't be taken up in 100 s at 100 Pa and then stay for a second, between 100 and 300 °C, so the layer may not form."]}}}, "precursor_on_a_full_layer": {"W(110)": {"note": "These take the layer as given, though r²SCAN+rVV10 doesn't show it to stay at 250 or 400 or 550 °C.", "cell": "1.48 nm², with 210 atoms in the slab and its layer, 2×2 k-points and a cutoff of 510 eV", "not_searched": ["The clean face's reaction Si₂Cl₆ → SiCl₃* + SiCl₃* wasn't searched here."], "whole_molecule": {"held_by": "no bond or hydrogen bond, going by distances", "shortest_distances_Å": {"its Cl to an inhibitor's H": 2.91}, "height_of_its_Si_above_the_undisturbed_layer's_highest_heavy_atom_Å": 3.8, "bader_charge_of_the_bound_molecule_e": 0.0, "binding_energy_eV": {"r²SCAN+rVV10": -0.33, "rev-vdW-DF2": -0.3, "optB88-vdW": -0.49, "spread": "0.19 eV (58%)"}, "vibrations": "estimated", "desorption": {"log10_rate_constant_per_second": {"r²SCAN+rVV10": ["at once", "at once", "at once"], "rev-vdW-DF2": ["at once", "at once", "at once"], "optB88-vdW": ["at once", "at once", "at once"]}}}}, "Si₃N₄": "It wasn't calculated, since this layer isn't shown to stay at any of these temperatures, by any of the methods."}, "precursor_on_a_layer_with_one_molecule_missing": {"W(110)": {"note": "These take the layer as given, though r²SCAN+rVV10 doesn't show it to stay at 250 or 400 or 550 °C.", "cell": "1.48 nm², with 196 atoms in the slab and its layer, 2×2 k-points and a cutoff of 510 eV", "not_searched": ["The clean face's reaction Si₂Cl₆ → SiCl₃* + SiCl₃* wasn't searched here."], "whole_molecule": {"held_by": "no bond or hydrogen bond, going by distances", "shortest_distances_Å": {"its Cl to an inhibitor's C": 3.32}, "height_of_its_Si_above_the_undisturbed_layer's_highest_heavy_atom_Å": 1.5, "bader_charge_of_the_bound_molecule_e": 0.01, "binding_energy_eV": {"r²SCAN+rVV10": -0.56, "rev-vdW-DF2": -0.46, "optB88-vdW": -0.74, "spread": "0.28 eV (50%)"}, "vibrations": "estimated", "desorption": {"log10_rate_constant_per_second": {"r²SCAN+rVV10": [12.9, "at once", "at once"], "rev-vdW-DF2": ["at once", "at once", "at once"], "optB88-vdW": [11.1, 12.4, 13.2]}}}, "fastest_reaction_by_r²SCAN+rVV10_at_400_C": {"doubts": ["Some of these results are doubtful; see the notes after them."], "sort": "scission of its Si–Cl bond", "lengths_at_its_top_Å": {"Si–Cl, parting": 2.57}, "reaction_energy_eV": {"r²SCAN+rVV10": -0.7, "rev-vdW-DF2": -0.26, "optB88-vdW": -0.21, "spread": "0.49 eV (70%)"}, "vibrations": "from the clean face and estimated", "log10_prefactor_per_second_at_400_C": 12.4, "notes_on_the_results": {"doubts": ["A constrained structure stands in for its transition state, so its rate is rough. By r²SCAN+rVV10 at 400 °C its product mostly falls back, so its rate rests on the assumed further step, and would be higher if that is quicker, as when its parts move apart on the metal or one of them desorbs.", "Its top is a structure with its reacting bonds held near the proposed lengths, since DFT's own scan from there met no smooth crest (a tenth of such scans rose by over 0.2 eV and then fell).", "The search met a form of the layer that lies 0.20 eV below the one that it was given, and its energies count from that.", "Other bonds changed too, or an inhibitor was pushed up, and the energies include that."]}}, "other_reactions": [{"doubts": ["Some of these results are doubtful; see the notes after them."], "r²SCAN+rVV10": {"reaction_energy_eV": -0.55}, "notes_on_the_results": {"doubts": ["Its top is a constrained structure, and no saddle.", "Its top is a structure with its reacting bonds held near the proposed lengths, since DFT's own scan from there met no smooth crest (a tenth of such scans rose by over 0.2 eV and then fell).", "The search met a form of the layer that lies 0.20 eV below the one that it was given, and its energies count from that.", "The search moved inhibitors by up to 2.2 Å across the face, and the energies include that. No barrier to those moves was calculated, so the layer may block more than this shows.", "Other bonds changed too, or an inhibitor was pushed up, and the energies include that."]}}], "notes_on_the_results": {"doubts": ["The search met a form of the layer that lies 0.20 eV below the one that it was given, and its energies count from that."]}}, "Si₃N₄": "It wasn't calculated, since this layer isn't shown to stay at any of these temperatures, by any of the methods."}, "comparison": {"about": "These are calculated steps on ideal slabs, and no forecast of whether or where a film grows, even where the methods agree. A rule that we built on such steps called 22 of 50 published cases of selective deposition rightly (44%), where always saying “no selectivity” gets 25. What follows comes from the same states as the rates above. The precursor's uptake is how often an empty site gains it for at least a second. Where the bound molecule stays that long, every collision is assumed to count, less any that a calculated saddle before that state turns back. Otherwise it's the collisions times the chance of its likeliest reaction that leaves its central atom there. It has a range where a product can fall back or carry that atom off, or where the whole molecule, if it ignored its neighbours, would fill most sites but leaves within a second, as the further step that uses that state up takes a second or no time. Where r²SCAN+rVV10 has a by-product leave within that second, its calculated exit is the further step, and gives no range. By our own criterion the inhibitor stays where a lone molecule takes the layer's form within 100 s at 100 Pa, and then can't return to the gas within a second. A form that loses an H to a metal, or an acidic one to a bare metallic nitride's N or a metal's adsorbed O (whose hop to the metal is assumed), stays instead unless it's over 0.2 eV uphill in free energy, with that H adsorbed or gone as H₂ at 0.1 Pa, and always where we lack the H's energy. The layer is then taken to be complete, unless heat removes one of its molecules, or takes one over the top of a scission on a metal (other than a β hydrogen's), within a second, which may only thin it, and the precursor then has no rate. Nor has it where a form that wouldn't last crosses such a top, or loses one of two fragments other than H, sooner than it returns to the gas. Otherwise, where no form stays the surface is taken to be clean, though a few molecules may still break there, and where only another form does, whose layer wasn't calculated, the precursor has no rate. A layer is full by our own cut-off on what a further molecule gains, and a missing molecule's site is as it was before the inhibitor came. Further bonds, cross-links and reactions of a molecule's leftover ligands are left out, and only a few sorts of loss were searched. A form that has given off a by-product is assumed not to return, though on a hydroxylated oxide it might, by taking a neighbouring OH's proton.", "the_inhibitor's_fate": {"W(110)": {"r²SCAN+rVV10": ["thins or decomposes", "thins or decomposes", "thins or decomposes"], "rev-vdW-DF2": ["thins or decomposes", "thins or decomposes", "thins or decomposes"], "optB88-vdW": ["thins or decomposes", "thins or decomposes", "thins or decomposes"]}, "Si₃N₄": {"r²SCAN+rVV10": ["reacts too slowly to stay", "reacts too slowly to stay", "reacts too slowly to stay"], "rev-vdW-DF2": ["reacts too slowly to stay", "reacts too slowly to stay", "reacts too slowly to stay"], "optB88-vdW": ["reacts too slowly to stay", "reacts too slowly to stay", "reacts too slowly to stay"], "HSE06-D3(BJ)": ["reacts too slowly to stay", "reacts too slowly to stay", "reacts too slowly to stay"], "ωB97M-V": ["reacts too slowly to stay", "reacts too slowly to stay", "reacts too slowly to stay"]}}, "log10_of_the_precursor's_uptake_on_W(110)_over_that_on_Si₃N₄": {"without the inhibitor": {"r²SCAN+rVV10": [1.6, 2.5, 2.6], "rev-vdW-DF2": [2.0, 2.1, 2.1], "optB88-vdW": [0.5, 0.9, 1.0], "spread": [1.5, 1.6, 1.6]}}, "at_400_C": {"without the inhibitor": "By r²SCAN+rVV10, on W(110) the precursor is taken up by reacting (Si₂Cl₆ → Si₂Cl₃* + Cl* + Cl* + Cl*, in which further bonds part too), at about 10^4 s⁻¹. On Si₃N₄ the precursor is taken up by reacting (N–H* + Si₂Cl₆ → N–Si(SiCl₃)Cl₂* + HCl), at about 10^1 s⁻¹. On Si₃N₄ part of that reaction's way has no calculated top, so the rate may be too high. Its calculated uptake is at least tenfold faster on W(110) by r²SCAN+rVV10 and rev-vdW-DF2, but within tenfold on the two by optB88-vdW. It's over 1 s⁻¹ on both by all 3 methods."}}, "run_times": {"about": "Measured hours of all the calculations that this pair draws on, most of which other records share. A card is a GPU.", "programs": ["dft", "dft", "PET-MAD-S 1.6.0", "simple-dftd3 1.7"], "r²SCAN+rVV10": {"core_hours": 1656.46}, "rev-vdW-DF2": {"core_hours": 214.4}, "optB88-vdW": {"core_hours": 210.08}, "HSE06-D3(BJ)": {"core_hours": 0.27, "card_hours": 0.11}, "ωB97M-V": {"core_hours": 0.8, "card_hours": 0.2}, "searches, and other runs": {"core_hours": 660.58, "card_hours": 0.26}}}